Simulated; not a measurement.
{"series": "The resistivity of foreign atoms on the Al site of Mo3Al", "what_changes": "the foreign element", "about": "These values are gathered from the members' own records, and the series may have further members that aren't given here. A pair of members is compared in the methods that have both. The methods disagree on it if two put it in opposite orders, each by more than any stated margin, and it's otherwise too close to tell if one is within that margin. Signs are counted likewise. A percentage is null where the mean size is within the margin. Agreement between methods doesn't show that they're right.", "quantities": [{"quantity": "the added resistivity in the dilute limit, in µΩ·cm per at.%, as a mean over directions", "methods_and_checks": ["The cold residual resistivity of a lone relaxed defect, by plane-wave PAW DFT, with no spin–orbit coupling. This method passed its lab check on elemental metals. The main method differed from the measured residual resistivities of 67 solutes and vacancies, in 12 elemental metals, by 30% on average, where our limit for passing is 35%. The 6 vacancies were off by a factor of 1.6 on average (5 too high), and the 12 solutes in cobalt by a factor of 1.6 on average (11 too low). The worst was a magnetic solute, too low by a factor of 4.9 in r²SCAN, but within a quarter in three other functionals. The main method differed from 6 less certain values, among them Ru's only two, by a factor of 2.3 on average. We found no measurement for Rh, Ir or a compound."], "members": [{"member": "H bound to a vacancy on the Al site", "r²SCAN": 5.0, "PBEsol": 4.49, "RPBE": 4.96, "LAK": 6.04}, {"member": "C bound to a vacancy on the Al site", "note": "Another form lies within 0.04 eV, and may be the real one.", "r²SCAN": 14.7, "PBEsol": 12.8, "RPBE": 14.2, "LAK": 17.1}, {"member": "N bound to a vacancy on the Al site", "r²SCAN": 29.0, "PBEsol": 27.8, "RPBE": 28.7, "LAK": 31.1}, {"member": "O bound to a vacancy on the Al site", "r²SCAN": 30.9, "PBEsol": 30.3, "RPBE": 30.9, "LAK": 31.6}, {"member": "F bound to a vacancy on the Al site", "r²SCAN": 21.4, "PBEsol": 21.8, "RPBE": 22.0, "LAK": 21.0}, {"member": "Mg", "r²SCAN": 0.927, "PBEsol": 0.828, "RPBE": 0.928, "LAK": 1.2}, {"member": "Si", "r²SCAN": 1.18, "PBEsol": 1.02, "RPBE": 1.17, "LAK": 1.58}, {"member": "Cl", "r²SCAN": 23.6, "PBEsol": 24.6, "RPBE": 23.7, "LAK": 20.2}, {"member": "Ti", "r²SCAN": 15.6, "PBEsol": 14.7, "RPBE": 15.6, "LAK": 17.6}, {"member": "Co", "note": "The functionals differ widely here. A magnetic defect's scattering depends on how near each puts its spin-split levels to the Fermi level, so the first one's value is no surer than the others'.", "r²SCAN": 23.7, "PBEsol": 36.9, "RPBE": 36.2}, {"member": "Ni", "r²SCAN": 14.5, "PBEsol": 14.6, "RPBE": 14.5, "LAK": 14.7}, {"member": "Cu", "r²SCAN": 5.71, "PBEsol": 5.52, "RPBE": 5.67, "LAK": 6.28}, {"member": "Ru", "r²SCAN": 60.5, "PBEsol": 63.9, "RPBE": 60.6, "LAK": 54.5}, {"member": "W", "r²SCAN": 36.2, "PBEsol": 36.6, "RPBE": 36.1, "LAK": 34.3}], "agreement": {"margin": 0.1, "PBEsol against r²SCAN": {"on_each_member's_sign": {"agree": 14, "disagree": 0}, "on_each_pair's_order": {"agree": 85, "disagree": 4, "too_close_to_tell": 2}, "mean_difference": 0.924, "mean_absolute_difference_as_percent_of_the_mean_size": 8.5, "mean_absolute_difference_in_changes_between_members_as_percent_of_their_mean_size": 16.9}, "RPBE against r²SCAN": {"on_each_member's_sign": {"agree": 14, "disagree": 0}, "on_each_pair's_order": {"agree": 86, "disagree": 3, "too_close_to_tell": 2}, "mean_difference": 0.879, "mean_absolute_difference_as_percent_of_the_mean_size": 5.1, "mean_absolute_difference_in_changes_between_members_as_percent_of_their_mean_size": 11.1}, "LAK against r²SCAN": {"on_each_member's_sign": {"agree": 13, "disagree": 0}, "on_each_pair's_order": {"agree": 77, "disagree": 1}, "mean_difference": -0.155, "mean_absolute_difference_as_percent_of_the_mean_size": 8.2, "mean_absolute_difference_in_changes_between_members_as_percent_of_their_mean_size": 13.6}}}]}